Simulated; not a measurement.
{"formula": "K2NaTlO3", "space_group": "P2_1/c", "property": "band gap", "method": {"name": "HSE06, without phonons or spin–orbit coupling, but for the values that name the coupling", "program": "dft", "known_error": "In our tests on 150 semiconductors to which it gave 1 to 4 eV, HSE06 missed the measured gap by 0.3 eV on average, and was up to about 1 eV too narrow in ionic ones."}, "notes": ["The change that spin–orbit coupling makes to the gap is from HSE06 made self-consistent with it."], "values": {"band_gap_eV": 2.66, "gap_type": "direct", "valence_top_at": "Γ", "conduction_bottom_at": "Γ", "least_direct_gap_eV": 2.66, "band_gap_with_spin_orbit_eV": 2.67, "least_direct_gap_with_spin_orbit_eV": 2.67}, "structure": {"cell": {"a": 6.304, "b": 6.947, "c": 12.024, "beta": 96.18}, "sites": [["K", "4e", 0.0709, 0.1423, 0.1395], ["K", "4e", 0.4252, 0.6647, 0.8589], ["Na", "4e", 0.3602, 0.1236, 0.9126], ["Tl", "4e", 0.1443, 0.6296, 0.0928], ["O", "4e", 0.2022, 0.1016, 0.4648], ["O", "4e", 0.2415, 0.0063, 0.7454], ["O", "4e", 0.2778, 0.6191, 0.5312]], "relaxed_in": "r²SCAN", "starting_structure": "a calculated one from the Materials Project"}, "ground_state": {"method": "r²SCAN", "program": "dft", "energy_above_hull_meV_per_atom": 1, "band_gap_eV": 1.72, "band_gap_with_spin_orbit_eV": 1.72, "magnetic_order": "none"}, "run_times": {"this_property": ["HSE06 single point with band energies (28 atoms, 24 k-points, bands at 5 k-points): 52 s on 32 vCPUs (Intel Xeon).", "HSE06 single point (28 atoms, 8 k-points): 12 s on 16 vCPUs (AMD EPYC).", "HSE06+SOC single point (28 atoms, 8 k-points): 80 s on 16 vCPUs (AMD EPYC).", "Together these used 52 vCPU-minutes."]}}